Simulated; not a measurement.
{"formula": "Pb2MnPuO6", "space_group": "C2/m", "property": "Bader charges", "method": {"name": "r²SCAN+U (U = 1.7 eV on Mn and 1 eV on Pu), with Bader's analysis of the density", "program": "our DFT code", "known_error": "In our tests on over 100 crystals, our DFT code's and VASP's mean charges of an element differed by 0.01 e in the median, and by about 0.3 e at most, in perchlorates, where our DFT code's match a calculation with all the electrons."}, "notes": ["Sites are numbered by element in the order of the structure's list, and are given only where an element's atoms differ by 0.05 e or more.", "A Bader charge is not an oxidation state: in a salt it's usually smaller, and in an alloy it also counts how the atoms share the space.", "Our own script averages the atoms' charges, and gives any maximum of the density on a bond between two like atoms of a non-metal or metalloid to those atoms.", "The values leave out spin–orbit coupling.", "The remaining notes are on the crystal's structure and ground state.", "In our tests on oxides, the gap in r²SCAN with a U missed measured ones by 0.5 eV on average, and was about as often too wide as too narrow.", "r²SCAN+U can choose the wrong magnetic order, or give one to a crystal that really has none."], "caution": "The crystal's structure or ground state is in some doubt; see the notes after the results.", "values": {"mean_charges_e": {"Pb": 1.38, "Mn": 1.84, "Pu": 2.5, "O": -1.18}, "charges_of_unlike_sites_e": {"O1": -1.05, "O2": -1.25}, "mean_basin_volumes_Å3": {"Pb": 20.7, "Mn": 8.3, "Pu": 15.1, "O": 13.0}}, "structure": {"cell": {"a": 9.898, "b": 5.718, "c": 6.05, "beta": 123.42}, "sites": [["Pb", "4i", 0.2624, 0, 0.8071], ["Mn", "2a", 0, 0, 0], ["Pu", "2d", 0, 0.5, 0.5], ["O", "4i", 0.2718, 0, 0.3415], ["O", "8j", 0.0553, 0.2367, 0.8331]], "relaxed_in": "r²SCAN+U (U = 1.7 eV on Mn and 1 eV on Pu)", "starting_structure": "a calculated one from the Alexandria database"}, "ground_state": {"method": "r²SCAN+U", "program": "our DFT code", "energy_above_hull_meV_per_atom": 123, "magnetic_order": "antiferromagnetic"}, "notes_on_the_results": {"notes": ["The remaining notes are on the crystal's structure and ground state.", "The ground state's moments on plutonium are the spins alone, without the orbital moments that spin–orbit coupling brings. The real moments on plutonium, and their order, may be quite different, or they may vanish."]}, "run_times": {"this_property": ["Our DFT code, r²SCAN+U single point with Bader charges (20 atoms, 150 k-points, spin-polarised): 3.8 min on 16 vCPUs (Intel Xeon)."]}}